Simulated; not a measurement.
{"material": "amorphous Si₀.₉Hf₀.₁O₂ on monolayer WS₂", "family": "amorphous insulators on monolayer channels", "design": {"channel": "WS2", "host": "Si", "guest": "Hf", "share": 0.1, "nitrogen": 0}, "what": "one cell of amorphous Si₀.₉Hf₀.₁O₂", "formula": "Hf4O76Si34", "method": "Quenched from the melt with the learned potential PET-MAD, which also gave the vibrations, and relaxed with its cell in r²SCAN (our DFT code). The gap with vibrations is from one snapshot, so its difference from the gap at rest is noisy. A gap is at Γ. It passes over one filled level for every 20 anions, and up to as many empty ones that are spread over fewer than ten atoms. The optical permittivity is from r²SCAN in VASP.", "check_against_measurements": {"summary": "This method failed its check, against 20 barriers for holes by photoemission on MoS₂ and WS₂ of one or more layers. A change of insulator was 1.31 eV off (root mean square), where 0.5 was allowed and predicting no change gives 1.28. The values were 1.0 eV off, and the worst, one each of TiO₂ and ZnO, 2.5 eV. Three changes of channel on silica were 0.95 eV off, against 0.57. Six conduction edges by internal photoemission were from 0.4 eV too low to 1.4 eV too high. These figures are from before hydrogen was tethered to the anions in the melt. The channel's gap, which the barrier for electrons subtracts, is unchecked, as are the density, the permittivity and the bonds.", "properties": {}}, "caveats": ["By our own rule, a cell is partly crystallised if its cations' strongest Bragg peak is over half a perfect crystal's. Glassy ones have 0.15 to 0.4 of it, and some lie between.", "The hybrid's gaps of these glasses can miss those of real films by about 2 eV either way. Silica's is 9.9 eV against a measured 8.9 (Afanas'ev and Stesmans, 2000)."], "quench_ps": 13.8, "partly_crystallised": false, "density_g_cm3": 2.766, "optical_permittivity_zz": 2.232, "gap_ev": {"r2scan": 6.096, "hse06": 7.259, "dielectric_dependent_pbe0": 10.09, "dielectric_dependent_pbe0_with_vibrations": 9.027}, "cations": {"Hf": {"anions_around": 5.25, "median_bond_angstrom": 1.99}, "Si": {"anions_around": 4.0, "median_bond_angstrom": 1.622}}, "largest_force_left_ev_angstrom": 0.049, "structure_from_learned_potential": {"lattice_angstrom": [[11.946, 0.0, 0.0], [0.0, 11.946, 0.0], [0.0, 0.0, 11.946]], "sites_fractional": [["O", 0.477, 0.8735, 0.4598], ["O", 0.218, 0.6583, 0.9943], ["O", 0.1387, 0.3243, 0.6796], ["Si", 0.2259, 0.3001, 0.5759], ["O", 0.3724, 0.2392, 0.2358], ["Si", 0.3435, 0.9169, 0.8124], ["Si", 0.8003, 0.1672, 0.06], ["O", 0.9833, 0.3612, 0.4816], ["O", 0.7261, 0.0666, 0.1096], ["O", 0.426, 0.1889, 0.0253], ["O", 0.5763, 0.3265, 0.5958], ["O", 0.9263, 0.276, 0.6803], ["O", 0.2768, 0.2499, 0.8794], ["O", 0.065, 0.1218, 0.6417], ["O", 0.1645, 0.2343, 0.4749], ["Si", 0.8981, 0.5254, 0.1773], ["Si", 0.5323, 0.3809, 0.4704], ["Si", 0.1915, 0.8942, 0.5901], ["O", 0.0573, 0.9205, 0.6003], ["Si", 0.4014, 0.2922, 0.1134], ["O", 0.9681, 0.451, 0.0853], ["Si", 0.1477, 0.6425, 0.5895], ["Si", 0.9556, 0.0897, 0.8854], ["Si", 0.7659, 0.6987, 0.8594], ["O", 0.3488, 0.7391, 0.2336], ["O", 0.5824, 0.1932, 0.2667], ["O", 0.2556, 0.915, 0.7089], ["O", 0.4663, 0.4882, 0.5216], ["Si", 0.5376, 0.7635, 0.7504], ["O", 0.2895, 0.3558, 0.0709], ["O", 0.921, 0.864, 0.0887], ["O", 0.327, 0.2346, 0.632], ["Hf", 0.3648, 0.6215, 0.9225], ["O", 0.0474, 0.0146, 0.1964], ["O", 0.4795, 0.1847, 0.8083], ["O", 0.8382, 0.1403, 0.931], ["Si", 0.336, 0.5263, 0.5265], ["O", 0.0857, 0.7863, 0.8664], ["Si", 0.9005, 0.3693, 0.5851], ["O", 0.2694, 0.4104, 0.5136], ["O", 0.723, 0.3543, 0.7566], ["Hf", 0.4773, 0.1845, 0.6471], ["O", 0.6809, 0.151, 0.6489], ["O", 0.0074, 0.5861, 0.9033], ["O", 0.9157, 0.6493, 0.1266], ["Si", 0.2957, 0.6274, 0.2949], ["Si", 0.451, 0.6588, 0.1809], ["Si", 0.0332, 0.9393, 0.0845], ["Hf", 0.652, 0.3652, 0.203], ["O", 0.7795, 0.3269, 0.5396], ["O", 0.0638, 0.6473, 0.6953], ["O", 0.8777, 0.4798, 0.6638], ["Si", 0.6506, 0.7862, 0.2847], ["O", 0.4501, 0.0397, 0.5866], ["Si", 0.9601, 0.1117, 0.2386], ["Si", 0.0726, 0.2967, 0.3976], ["O", 0.6657, 0.7718, 0.4204], ["O", 0.6679, 0.929, 0.5827], ["O", 0.0879, 0.578, 0.4835], ["O", 0.3267, 0.4669, 0.8877], ["O", 0.4601, 0.6641, 0.7959], ["O", 0.5681, 0.6892, 0.2386], ["O", 0.4693, 0.8806, 0.7762], ["O", 0.7705, 0.4832, 0.1917], ["Si", 0.7283, 0.0483, 0.5572], ["Si", 0.4579, 0.1889, 0.3268], ["O", 0.3014, 0.8211, 0.9026], ["O", 0.9008, 0.4043, 0.8787], ["O", 0.5574, 0.7469, 0.6171], ["O", 0.0202, 0.2034, 0.3187], ["O", 0.6141, 0.4036, 0.3696], ["Si", 0.8402, 0.7574, 0.1045], ["O", 0.1438, 0.8621, 0.0656], ["Si", 0.0808, 0.5326, 0.3532], ["O", 0.4649, 0.6497, 0.0482], ["Si", 0.0481, 0.2316, 0.7188], ["O", 0.1253, 0.4045, 0.3352], ["O", 0.9343, 0.01, 0.7761], ["Si", 0.3809, 0.1639, 0.8995], ["O", 0.7307, 0.2796, 0.0867], ["O", 0.2667, 0.5833, 0.6297], ["O", 0.4174, 0.0671, 0.3688], ["O", 0.8555, 0.0558, 0.301], ["O", 0.8831, 0.7334, 0.7981], ["Si", 0.0098, 0.687, 0.8134], ["O", 0.3405, 0.0355, 0.8772], ["O", 0.0236, 0.0198, 0.9768], ["Si", 0.2498, 0.369, 0.941], ["O", 0.0381, 0.1921, 0.8467], ["Si", 0.7013, 0.2877, 0.6416], ["O", 0.3195, 0.6154, 0.427], ["O", 0.1635, 0.6101, 0.2771], ["O", 0.1184, 0.398, 0.9338], ["O", 0.1868, 0.7655, 0.552], ["O", 0.3881, 0.5454, 0.232], ["Si", 0.1812, 0.7833, 0.9632], ["Si", 0.8149, 0.4532, 0.7862], ["Si", 0.3989, 0.9829, 0.4746], ["Si", 0.0004, 0.4602, 0.9541], ["O", 0.5094, 0.3741, 0.1232], ["Hf", 0.6914, 0.0535, 0.2719], ["O", 0.956, 0.5322, 0.3016], ["O", 0.6828, 0.0909, 0.4405], ["O", 0.2665, 0.9577, 0.4949], ["O", 0.66, 0.7646, 0.8084], ["O", 0.7661, 0.7738, 0.216], ["O", 0.7529, 0.5637, 0.8342], ["O", 0.8628, 0.0363, 0.5734], ["Si", 0.5935, 0.8323, 0.5188], ["O", 0.7689, 0.7321, 0.991], ["O", 0.9188, 0.1791, 0.1283], ["Si", 0.9763, 0.0187, 0.6467], ["O", 0.6095, 0.9127, 0.2644], ["O", 0.4575, 0.2681, 0.4406]]}, "structure_after_r2scan": {"lattice_angstrom": [[11.848, -0.037, 0.061], [-0.037, 12.423, -0.418], [0.061, -0.418, 11.779]], "sites_fractional": [["O", 0.4705, 0.8881, 0.4629], ["O", 0.2274, 0.6709, 0.9762], ["O", 0.1454, 0.3114, 0.6925], ["Si", 0.2366, 0.3078, 0.5878], ["O", 0.363, 0.2376, 0.2372], ["Si", 0.3391, 0.9212, 0.8013], ["Si", 0.8073, 0.1612, 0.0681], ["O", 0.0012, 0.3526, 0.4968], ["O", 0.7311, 0.0644, 0.1106], ["O", 0.4145, 0.1827, 0.0262], ["O", 0.5819, 0.322, 0.594], ["O", 0.9324, 0.2756, 0.6945], ["O", 0.2769, 0.2514, 0.8773], ["O", 0.0604, 0.1192, 0.6335], ["O", 0.1869, 0.2375, 0.4778], ["Si", 0.894, 0.5299, 0.1813], ["Si", 0.5306, 0.3757, 0.4775], ["Si", 0.1855, 0.8891, 0.5752], ["O", 0.0521, 0.9203, 0.5869], ["Si", 0.3956, 0.2874, 0.1163], ["O", 0.9727, 0.4676, 0.0838], ["Si", 0.1485, 0.6467, 0.5819], ["Si", 0.9621, 0.0831, 0.887], ["Si", 0.7589, 0.6946, 0.8593], ["O", 0.3455, 0.7241, 0.2389], ["O", 0.5749, 0.1886, 0.2686], ["O", 0.2537, 0.9089, 0.6942], ["O", 0.4655, 0.4806, 0.5352], ["Si", 0.5341, 0.7665, 0.745], ["O", 0.2902, 0.3567, 0.0736], ["O", 0.9271, 0.8508, 0.0766], ["O", 0.3496, 0.2697, 0.6436], ["Hf", 0.3688, 0.6144, 0.9103], ["O", 0.0372, 0.0068, 0.2009], ["O", 0.4828, 0.1842, 0.8122], ["O", 0.8457, 0.1369, 0.9357], ["Si", 0.3372, 0.5261, 0.5324], ["O", 0.0818, 0.7838, 0.8661], ["Si", 0.911, 0.3587, 0.5966], ["O", 0.2581, 0.4211, 0.5341], ["O", 0.721, 0.3582, 0.7596], ["Hf", 0.483, 0.1865, 0.6504], ["O", 0.681, 0.1573, 0.6561], ["O", 0.0139, 0.5862, 0.8965], ["O", 0.8995, 0.6525, 0.1445], ["Si", 0.3066, 0.6088, 0.2896], ["Si", 0.4556, 0.6621, 0.1744], ["Si", 0.032, 0.9345, 0.0818], ["Hf", 0.6528, 0.364, 0.2081], ["O", 0.7926, 0.3118, 0.5431], ["O", 0.061, 0.6494, 0.6873], ["O", 0.8822, 0.4716, 0.6702], ["Si", 0.6462, 0.8068, 0.2803], ["O", 0.4204, 0.055, 0.5878], ["Si", 0.9597, 0.1088, 0.2479], ["Si", 0.0874, 0.2892, 0.4048], ["O", 0.6631, 0.7967, 0.4164], ["O", 0.6549, 0.9435, 0.5946], ["O", 0.096, 0.571, 0.4768], ["O", 0.3319, 0.4614, 0.8902], ["O", 0.4551, 0.6693, 0.7835], ["O", 0.5712, 0.7065, 0.229], ["O", 0.4677, 0.8815, 0.7723], ["O", 0.7672, 0.4822, 0.1932], ["Si", 0.722, 0.0516, 0.5619], ["Si", 0.4477, 0.1878, 0.326], ["O", 0.2959, 0.8412, 0.8956], ["O", 0.8969, 0.414, 0.8841], ["O", 0.5564, 0.7571, 0.6083], ["O", 0.0318, 0.1914, 0.3312], ["O", 0.6173, 0.3965, 0.3781], ["Si", 0.8383, 0.7585, 0.1064], ["O", 0.1474, 0.8653, 0.0658], ["Si", 0.0877, 0.5163, 0.3468], ["O", 0.4654, 0.6542, 0.0385], ["Si", 0.0521, 0.2229, 0.7241], ["O", 0.1263, 0.39, 0.3336], ["O", 0.9379, 0.0073, 0.7711], ["Si", 0.3759, 0.1639, 0.8953], ["O", 0.7388, 0.2707, 0.1011], ["O", 0.2715, 0.6041, 0.6284], ["O", 0.4067, 0.0712, 0.3664], ["O", 0.848, 0.069, 0.3104], ["O", 0.8792, 0.723, 0.8002], ["Si", 0.0084, 0.6836, 0.8116], ["O", 0.3326, 0.0428, 0.8588], ["O", 0.0226, 0.0119, 0.9771], ["Si", 0.2523, 0.3693, 0.9422], ["O", 0.0463, 0.1804, 0.8501], ["Si", 0.7051, 0.2869, 0.6422], ["O", 0.3305, 0.5936, 0.4214], ["O", 0.1767, 0.578, 0.2663], ["O", 0.1212, 0.4032, 0.9317], ["O", 0.1779, 0.7626, 0.5363], ["O", 0.4103, 0.545, 0.2183], ["Si", 0.1855, 0.7908, 0.9551], ["Si", 0.8122, 0.4557, 0.7907], ["Si", 0.3863, 0.9904, 0.4691], ["Si", 0.0045, 0.4691, 0.951], ["O", 0.5101, 0.3594, 0.128], ["Hf", 0.6838, 0.0592, 0.2727], ["O", 0.9604, 0.5257, 0.3017], ["O", 0.6693, 0.0885, 0.448], ["O", 0.2557, 0.9509, 0.479], ["O", 0.6558, 0.7589, 0.807], ["O", 0.7662, 0.8029, 0.2156], ["O", 0.7445, 0.5635, 0.8341], ["O", 0.8569, 0.0352, 0.5713], ["Si", 0.5859, 0.8478, 0.5206], ["O", 0.7626, 0.7265, 0.9947], ["O", 0.9254, 0.1738, 0.1388], ["Si", 0.9739, 0.0175, 0.639], ["O", 0.5974, 0.9244, 0.2612], ["O", 0.4499, 0.2718, 0.44]]}, "run_times": ["r²SCAN and HSE06 on the channel in our DFT code, 2 runs (3 to 12 atoms): 22 to 28 s each on 16 vCPUs (AMD EPYC, Intel Xeon).", "melt, quench and vibrations of the glass with PET-MAD, 6 runs (114 atoms): 2,569 to 2,647 s each on 4 vCPUs (AMD EPYC).", "r²SCAN relaxation of the glass in our DFT code, 6 runs (114 atoms): 123 to 323 s each on 16 vCPUs (AMD EPYC, Intel Xeon).", "levels of the glass in our DFT code, once with HSE06 and twice with dielectric-dependent PBE0, 6 runs (114 atoms): 223 to 369 s each on 16 vCPUs (AMD EPYC, Intel Xeon).", "melt and quench of the film with PET-MAD, 16 runs (135 atoms): 1,842 to 2,416 s each on 4 vCPUs (AMD EPYC).", "relaxation of the sheet on the film with PET-MAD and D3, 16 runs (171 atoms): 439 to 982 s each on 4 vCPUs (AMD EPYC).", "r²SCAN+rVV10 relaxation of the stack in our DFT code, 16 runs (171 atoms): 60 to 138 s each on 16 vCPUs (AMD EPYC, Intel Xeon)."]}